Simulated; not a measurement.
{"formula": "Ba3Zr2O7", "space_group": "I4/mmm", "property": "point defect", "of": {"defect": "interstitial Zr"}, "method": {"name": "r²SCAN supercell at one k-point, searched from several starting structures in PBEsol, relaxed in VASP, given its energies by single points in our DFT code, corrected for its size, and set against HSE06's band edges", "program": "VASP 6.6.1 for the supercells' structures, with our DFT code for their energies, our DFT code for the band edges and the permittivity, and pydefect 0.10.1 for the correction", "known_error": "This sort of defect wasn't checked systematically, but donors' levels deeper than 0.1 eV were 0.4 eV from measured ones on average, and anion vacancies' 0.6 eV; formation energies were 0.5 eV off for Schottky and Frenkel pairs, nearly all in halides, and a like calculation of neutral oxygen vacancies was 0.8 eV off. All those tests but the oxygen vacancies' had VASP's energies for the supercells, and not our DFT code's. The cells weren't relaxed again in our DFT code, which would usually change the energies only slightly. A capture's relaxation and emission peak are more sensitive to that."}, "notes": ["Charges from +4 to +2 were calculated, in a supercell of 108 atoms whose images lie 12.6 Å apart. There, at one mean-value k-point, away from Γ, VASP relaxed eight defect structures with PBEsol, and then, with r²SCAN, the best at each charge that the defect held. A relaxation stops, often at its first step in the second functional, once it is predicted to gain under 4 meV more in the first or 8 meV in the second, and that gain is counted. One that runs out of steps may have up to 50 meV left. The size correction (after Kumagai and Oba) uses a static permittivity of 24 to 45 by axis.", "Where Zr has a partly filled d or f shell, its levels are less sure, since r²SCAN misplaces such a shell.", "The remaining notes are on the crystal's structure and ground state.", "The gap in r²SCAN is typically 20 to 30% too narrow, by our tests."], "caution": "Some of these results are doubtful; see the notes after them.", "structure": {"cell": {"a": 4.204, "c": 21.853}, "sites": [["Ba", "2a", 0, 0, 0], ["Ba", "4e", 0, 0, 0.186], ["Zr", "4e", 0, 0, 0.4027], ["O", "2b", 0, 0, 0.5], ["O", "4e", 0, 0, 0.307], ["O", "8g", 0, 0.5, 0.0962]], "relaxed_in": "r²SCAN", "starting_structure": "a calculated one from the Materials Project"}, "values": {"host_band_gap_eV": 4.68, "stable_charges": [4, 3, 2], "further_charges_may_be_stable": true, "transition_levels": [{"charges": "+4/+3", "above_valence_band_eV": 4.06, "below_conduction_band_eV": 0.62, "kind": "electron localised at the defect"}, {"charges": "+3/+2", "above_valence_band_eV": null, "below_conduction_band_eV": null}], "formation_energy_with_fermi_level_at_valence_band_top_eV": {"+4": -10.25, "+3": -6.19, "+2": null}, "formation_energy_with_fermi_level_in_mid_gap_eV": -0.88, "growth_for_these_energies": {"favours_the_defect": "most", "chemical_potentials_from_elements_at_0_K_eV": {"Zr": -0.88}, "in_equilibrium_with": ["elemental Ba", "solid Ba₄Zr₃O₁₀ from Alexandria"]}, "opposite_growth": {"chemical_potentials_from_elements_at_0_K_eV": {"Zr": -10.16}, "in_equilibrium_with": ["O₂ gas at 1000 K and 1 bar", "solid Ba₂ZrO₄ from the Materials Project"], "adds_to_formation_energy_eV": 9.29}, "unpaired_electrons": {"+4": 0, "+3": 1}, "capture_of_a_carrier": {"charge_before": 3, "captures": "hole", "zero_phonon_line_eV": 4.06, "relaxation_energy_eV": 1.06, "mean_phonon_energy_meV": 64, "huang_rhys_factor": 16.6, "classical_barrier_to_nonradiative_capture_eV": 2.12, "emission_peak_if_radiative_eV": 3.0, "emission_width_at_300_K_eV": 0.67}}, "ground_state": {"method": "r²SCAN", "program": "our DFT code", "energy_above_hull_meV_per_atom": 0, "magnetic_order": "none"}, "notes_on_the_results": {"notes": ["Aligned by the mean electrostatic potential, HSE06's valence-band top lies 0.72 eV below r²SCAN's, and its conduction-band bottom 0.28 eV above r²SCAN's, whose gap is 3.69 eV with the supercell's settings. Unless it is said below, a deep level stays put while those edges move, so its depth changes by that edge's shift.", "The formation energies and levels are from single points in our DFT code with r²SCAN, at the same k-point, on the structures that VASP relaxed: the perfect cell's and the defect's at charges of +4, +3 and +2, and also as the trapped electron distorts it. The elements' energies are our DFT code's too, as the chemical potentials are. The structures, the spins, the orbitals that decide which states count, the band masses and the relaxation that follows a capture are VASP's. So are r²SCAN's own gap and band edges above, and the energy by which the perfect crystal traps a carrier, which therefore compares only roughly with the energies here.", "At the level (+4/+3) the electron is localised on a single Zr (one with 4 O neighbours). Its energy is taken from the orbital that it fills, in the distorted cell with that orbital empty, since r²SCAN would spread it out, and moves with the conduction-band bottom from r²SCAN to HSE06. The level (+3/+2) isn't given: a further electron may well be held like the one before it, but this method can't show how deeply. It isn't known whether the defect can turn negative.", "At a charge of +4, it has 4 O at 1.98 Å. At a charge of +3 the defect has the localised electron. 73% of its orbital is on one Zr. The Zr's 4 bonds to O, of 1.98 Å, lengthen by 0.11 Å.", "At a charge of +2 it or the atoms near it can rearrange, but the best such structure that was found misses being stable by 0.63 eV where it comes nearest: it has 4 O at 2.06 Å, and 2 Ba atoms have moved 0.8 Å away from it.", "From its element at 0 K, whatever else that would form, it costs 0.88 eV less.", "At a charge of +3 the defect can capture a hole from the valence-band top, which frees 4.06 eV. The atoms then move, by 1.9 amu^½ Å in mass-weighted distance, and give 1.06 eV to phonons, so the emission peaks at 3.00 eV. Of that relaxation, 0.31 eV is the correction for the cell's size, mostly for the ions' polarisation beyond it. The motion and its forces are only those within the cell. By the forces that set off that motion, the phonons' mean energy is 64 meV, and so the Huang–Rhys factor is 17. That makes the band 0.61 eV wide at half its height in the cold, and 0.67 eV at 300 K. The two states' parabolas cross 2.1 eV up, which is the classical barrier to capture without light. Any error in HSE06's gap passes into these energies. Stiff modes rule the phonons' mean energy, so the Huang–Rhys factor is a lower bound. This isn't the light of a transition within Zr's own d or f shells, which wasn't calculated. The hole is taken from its band's edge, though by this method it first traps itself in this crystal, by 0.53 eV, which would lower the zero-phonon line by as much. In our tests in GaN, this method's emission peaks were 0.15 to 0.9 eV too low.", "These further numbers aren't settled. By r²SCAN's own states, at +4, +3 and +2, without the trapped one, the metastable (+3/+2) lies 0.76 eV below the conduction-band bottom, and (+4/+2) lies 0.02 eV below the conduction-band bottom.", "Whether a charge more negative than +2 is stable isn't known, since that turns on an energy that this method can't give.", "These numbers aren't settled, and are only for information. With the Fermi level at the valence-band top, the formation energy came out at −1.56 eV or less at a charge of +2, 3.10 eV or less at +1 and 7.78 eV or less at 0. A bound isn't a run's energy, but that of the next charge with a weakly bound carrier added.", "O₂ is taken as no richer than at 1000 K and 1 bar, and all else is at 0 K. With the Fermi level less than 2.56 eV above the valence-band top its energy is below zero, so it would form until it had pushed the Fermi level back.", "Each charge's spin was chosen at a k-point that splits degenerate levels, and in PBEsol unless another came close there, so a higher one may be the true one. Only its likeliest places were calculated, so a lower one may have been missed. Only the nearest neighbours are listed, so longer bonds may be left out. HSE06 often makes so wide a gap too narrow, by a few tenths of an eV or, in the widest, by over 2 eV, so levels may lie further from one edge or both than is given, and one just inside the true gap may be missed. The edges' error also passes into the formation energies of charged states, and of those with a shallow or localised carrier."]}, "run_times": {"this_property": ["Our DFT code, r²SCAN single point, 6 runs: from 7 s (12 atoms, 64 k-points) to 94 s (109 atoms, 1 k-point, spin-polarised, charged cell) on 4 vCPUs (Intel Xeon), summing to 4.9 min.", "Our DFT code, HSE06 single point with band energies (12 atoms, 25 k-points, bands at 5 k-points): 49 s on 16 vCPUs (AMD EPYC).", "Our DFT code, r²SCAN single point with band energies, 2 runs (12 atoms, 147 k-points): 11 s (bands at 4 k-points) and 37 s (bands at 19 k-points) on 4 vCPUs.", "Our DFT code, r²SCAN DFPT Γ-point phonons, permittivity and Born charges with their ground state (12 atoms, 64 k-points, further k-points of its own for the field's response): 58 s on 4 vCPUs (AMD EPYC).", "pydefect, finite-size charge corrections, 18 runs: 2 to 6 s each on 4 vCPUs, summing to 54 s.", "Its runs, timed or not, include those on the perfect crystal, and any on an element, but not those behind its hull of competing phases."]}}